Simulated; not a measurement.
{"formula": "Ag2CuAsO4", "space_group": "P1", "property": "electric field gradients and quadrupole couplings", "method": {"name": "r²SCAN", "program": "dft", "known_error": "In our tests on 74 crystals, 83 quadrupole couplings of various elements lay typically 10% from the measured ones, and within 25% four times in five, though small ones can be far off."}, "notes": ["The gradients are for atoms at rest. Vzz is the tensor's principal value of largest size. A coupling is the size of eQVzz/h, for the isotope's tabulated quadrupole moment Q (Stone, IAEA, INDC(NDS)-0833, 2021). A site's number counts its element's sites in the structure's order.", "The remaining notes are on the crystal's structure and ground state.", "r²SCAN binds monovalent Cu in oxides too weakly against divalent Cu and the metal, by about 0.1 eV for each Cu atom in our test against measurement. So it makes Cu₂O unstable against CuO and Cu, though the real one is stable.", "r²SCAN puts Cu's and Ag's filled d levels too high, so such a compound's gap is typically 0.8 to 1.5 eV too narrow, and can close."], "caution": "Some of these results are doubtful; see the notes after them.", "structure": {"cell": {"a": 4.998, "b": 5.058, "c": 5.294, "alpha": 63.7, "beta": 64.95, "gamma": 85.22}, "sites": [["Ag", "1a", 0, 0, 0], ["Ag", "1a", 0.1661, 0.7502, 0.5344], ["Cu", "1a", 0.3814, 0.6061, 0.9755], ["As", "1a", 0.7407, 0.3126, 0.4837], ["O", "1a", 0.0924, 0.2628, 0.2618], ["O", "1a", 0.5272, 0.9908, 0.6308], ["O", "1a", 0.6147, 0.5976, 0.2576], ["O", "1a", 0.753, 0.3794, 0.7667]], "relaxed_in": "r²SCAN", "starting_structure": "a calculated one from the Alexandria database"}, "values": {"sites": {"Ag1": {"Vzz_1e21_V_per_m2": 6.16, "asymmetry": 0.18}, "Ag2": {"Vzz_1e21_V_per_m2": 7.47, "asymmetry": 0.31}, "Cu": {"Vzz_1e21_V_per_m2": 2.61, "asymmetry": 0.67, "Vzz_axis": "at 87° to its shortest bond (to O)", "isotope": "63Cu", "quadrupole_coupling_size_MHz": 13.9, "highest_NQR_line_MHz": 7.43}, "As": {"Vzz_1e21_V_per_m2": 3.1, "asymmetry": 0.87, "isotope": "75As", "quadrupole_coupling_size_MHz": 23.3, "highest_NQR_line_MHz": 13.1}, "O1": {"Vzz_1e21_V_per_m2": 10.4, "asymmetry": 0.73, "isotope": "17O", "quadrupole_coupling_size_MHz": 6.42, "highest_NQR_line_MHz": 1.78}, "O2": {"Vzz_1e21_V_per_m2": 13.9, "asymmetry": 0.14, "isotope": "17O", "quadrupole_coupling_size_MHz": 8.59, "highest_NQR_line_MHz": 2.57}, "O3": {"Vzz_1e21_V_per_m2": 12.4, "asymmetry": 0.3, "isotope": "17O", "quadrupole_coupling_size_MHz": 7.7, "highest_NQR_line_MHz": 2.27}, "O4": {"Vzz_1e21_V_per_m2": 11.2, "asymmetry": 0.2, "isotope": "17O", "quadrupole_coupling_size_MHz": 6.95, "highest_NQR_line_MHz": 2.07}}}, "ground_state": {"method": "r²SCAN", "program": "dft", "energy_above_hull_meV_per_atom": 71, "magnetic_order": "none"}, "notes_on_the_results": {"notes": ["By Löwdin's projections, Cu's d orbitals hold 9.63 electrons, and dxy + dx²−y² − (dxz + dyz)/2 − dz² is −0.11, with z along the axis of Vzz. These counts move charge from anions to cations, so they compare only between sites with like neighbours, and to about 0.03 electron. A positive imbalance makes Vzz more positive, but uneven p orbitals, which aren't counted, often outweigh it.", "Where the asymmetry is near 1, Vzz's sign and axis say little."]}, "run_times": {"this_property": ["r²SCAN single point with electric field gradients (8 atoms, 392 k-points): 11 s on 16 vCPUs (AMD EPYC).", "r²SCAN single point (8 atoms, 392 k-points): 15 s on 16 vCPUs (AMD EPYC).", "Together these used 6.9 vCPU-minutes."]}}